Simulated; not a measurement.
{"formula": "La3Au4Zn4", "space_group": "Immm", "property": "surface energy and work function", "of": {"face": "(0 0 1)", "termination": "Au, with 2 Zn at 0.67 Å beneath it as cut"}, "method": {"name": "r²SCAN on a slab", "program": "dft", "known_error": "In our r²SCAN tests, work functions were 0.2 eV too low on average and up to 0.7 (37 faces of 16 crystals), and five elements' mean surface energies within 21% of measurement; compounds' are untested."}, "notes": ["The surface stress is rough: in our test on one face of a metal, it went from 0.8 to 1.9 N/m with the mesh and the thickness.", "The cut breaks 12.4 Au–Zn (2.85 Å), 12.4 La–Au (3.14 Å) and 12.4 La–Zn (3.21 Å) bonds per nm², for the two new faces together.", "The slab is bare and stoichiometric. A learned potential (PET-OMat) chose its cut and starting positions, from which r²SCAN relaxed it. A reconstruction may have been missed, and no other thickness was tried.", "The values leave out spin–orbit coupling."], "structure": {"cell": {"a": 4.405, "b": 7.321, "c": 14.788}, "sites": [["La", "2a", 0, 0, 0], ["La", "4j", 0.5, 0, 0.3672], ["Au", "4h", 0, 0.197, 0.5], ["Au", "4i", 0, 0, 0.2158], ["Zn", "8l", 0, 0.314, 0.3294]], "relaxed_in": "r²SCAN", "starting_structure": "a calculated one from the Alexandria database", "slab": {"atoms": 22, "thickness_A": 14.8, "surface_cell": {"a": 4.41, "b": 7.32, "gamma": 90.0}}}, "values": {"surface_energy_J_per_m2": 1.03, "work_function_eV": 3.83, "tensile_surface_stress_averaged_over_directions_N_per_m": 0.2, "outer_atoms_move_out_from_slab_middle_A": {"Au": -0.32}}, "ground_state": {"method": "r²SCAN", "program": "dft", "energy_above_hull_meV_per_atom": 4, "magnetic_order": "none"}, "notes_on_the_results": {"notes": ["Another cut of this face gives 1.04 J/m², as the mean of its two sides."]}, "run_times": {"this_property": ["The learned potential PET-OMat, first guess at the structure, which DFT may not use (11 atoms): 11 s on 4 vCPUs (AMD EPYC).", "The learned potential PET-OMat, screening and relaxations of candidate slabs, 4 runs (at most 112 atoms): from 33 s (1 face) to 5.3 min (13 faces) on 16 vCPUs, summing to 7.2 min.", "r²SCAN relaxation in a fixed cell, 4 runs (cell with vacuum): from 22 s (22 atoms, 45 k-points, 4 steps) to 1.7 min (55 atoms, 15 k-points, 5 steps) on 16 vCPUs (Intel Xeon), summing to 3.7 min.", "r²SCAN single point, 7 runs: from 43 s (22 atoms, 104 k-points, cell with vacuum) to 95 s (55 atoms, 32 k-points, cell with vacuum) on 16 vCPUs (Intel Xeon), summing to 7.2 min.", "Together these used 4.8 vCPU-hours.", "These runs were for 4 cuts of its faces together."]}}